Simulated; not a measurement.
{"material": "Hf0.5Zr0.5O2 with La on 3.12% of the cation sites, Ga on 3.12% of the cation sites and compensating vacancies on 1.56% of the O sites, stress-free", "series": ["Hf0.5Zr0.5O2 with 1 La on cation sites, 1 X on cation sites and 1 anion vacancy, in a cell of 32 formula units, stress-free: the element X changes", "Fluorite oxides with 1 La on cation sites, 1 Ga on cation sites and 1 anion vacancy, in a cell of 32 formula units, stress-free: the host changes", "Hf0.5Zr0.5O2 with 1 X on cation sites, 1 Ga on cation sites and 1 anion vacancy, in a cell of 32 formula units, stress-free: the element X changes", "Hf0.5Zr0.5O2 with n La on cation sites, n Ga on cation sites and n anion vacancies, in a cell of 32 formula units, stress-free: the number n changes"], "method": "Plane-wave PAW DFT in our DFT code, with static nuclei, in a neutral periodic cell of 32 formula units, Hf15Zr15LaGaO63. Structures were searched with the learned potential PET-MAD, which also proposed the steps, and relaxed on r²SCAN+rVV10's forces at the k-point (¼, ¼, ¼). Values in r²SCAN, PBEsol and LDA are each relaxed again in that functional, on its own lattice, and HSE06's are single points on the r²SCAN+rVV10 structures. Energies, gaps and charges are taken on four k-points that include Γ, after a search for lower electronic states, which also tries spin in the main method, and in the others if the gap is narrow. A gap is between the last filled and the first empty level there, a defect's included. The smooth cutoff is centred at 570 eV, or 510 eV in HSE06. The cell's edges are free and its angles held. The polar phase's long axis is a, its polar and spacer layers alternate along b, and its polar axis is c. Space groups are those of the pure oxides. The starting state was tested for a plateau by relaxing its atoms further, towards 0.001 eV/Å, and then its cell if they moved, and any fall of over 0.5 meV per formula unit was kept. The reversed states and any minimum on a route weren't tested so. The cations are in one fixed quasi-random arrangement. Coordinations are Hoppe's effective ones, with their weighted bond lengths. The dopants' and vacancies' sites aren't searched again in the reversed state, so it can differ in energy. Uniform reversal is a climbing elastic band on which the rows of anions along c are held in step, as is the ions' net shift along a and b. The atoms are otherwise free. A barrier is its top over the starting state. That top wasn't tested for a second unstable direction, so a lower way may lie beside it. The polarisation is half the charge that a reversal moves along c, by Berry phases. Those phases, and the images' and the reversed state's energies, are at (¼, ¼, ¼). The steepest slope is the field along c at which the band's own path would run downhill throughout. Nothing is relaxed in a field, so it only estimates the intrinsic coercive field. Real films switch by nuclei and moving walls, at lower fields. The free path holds no atoms, and its barrier depends on the cell's size. It was searched with PET-MAD, on which its way between the saddles rests. The other methods have only the saddle that is highest in the main one.", "known_errors": ["The checks against measurements give mean differences, for r²SCAN+rVV10 unless another method is named. Our marks were set beforehand. A value's is in brackets, and changes between compositions or stresses have to be within 50% of their size, with 80% going the right way.", "The polarisation by the tetragonal route, against spontaneous ones inferred from Y-doped HfO2 films: 12% off on 3 values (mark 20%). This met our marks.", "That polarisation, against √3 times the remanent one of (111) HfO2 films with Ce, Y or Zr: 2.1 times as large on 5 values (mark 20%); the changes are 46% off; 2 of 2 go the right way. This missed our marks. A remanent value counts only the part of a film that is polar and switches.", "The steepest slope of a uniform reversal's energy against its polarisation, on the route where it's least, against the coercive fields along c of (111) HfO2 films with Ce, Y or Zr: 7.7 times as large on 5 values (mark 50%). This missed our marks. Films switch by nuclei and moving walls.", "Barriers have no measured values. Other dopants weren't checked, nor the effects of vacancies or strain.", "VASP's r²SCAN+rVV10 differs by 4% on 22 barriers (of 74 meV per formula unit on average).", "In undoped crystals, on 24 barriers (of 106 meV per formula unit on average), the differences from the RPA are 5% for r²SCAN+rVV10, 7% for r²SCAN, 5% for PBEsol, 9% for LDA and 12% for HSE06.", "The free path is searched twice, the second time harder, and the lower sound one is kept. ", "Our DFT code warns that the Berry phases' mesh is coarse, but 2×2×4 k-points changed 15 polarisations by 0.3% at most.", "Another quasi-random arrangement of the dopants changed 48 uniform barriers by 11% on average, and 37 meV per formula unit at most."], "doubts": ["Some of these results are doubtful; see the notes after them."], "starting_state": {"r²SCAN+rVV10": {"a_b_c_A": [5.253, 5.031, 5.084], "volume_per_cation_site_A3": 33.59, "by_element": {"La": {"coordination": 6.4, "bond_A": 2.414, "bader_charge_e": 2.12}, "Hf": {"coordination": 6.7, "bond_A": 2.128, "bader_charge_e": 2.73}, "Zr": {"coordination": 6.7, "bond_A": 2.144, "bader_charge_e": 2.69}, "Ga": {"coordination": 4.8, "bond_A": 1.969, "bader_charge_e": 1.99}, "O": {"coordination": 3.3, "bond_A": 2.132, "bader_charge_e": -1.35}}, "mean_anion_shifts_from_fluorite_A": {"tetragonal_along_a": 0.34, "polar_along_c": 0.278, "antipolar_along_c": 0.305}}, "gap_eV": {"r²SCAN+rVV10": 4.01, "HSE06": 5.1}}, "uniform_reversal": {"by the tetragonal structure": {"motion": "The threefold oxygens go back through their fluorite sites, and the same layers end polar.", "barrier_meV_per_formula_unit": {"r²SCAN+rVV10": 49.1, "r²SCAN": 43.8, "PBEsol": 44.2, "HSE06": 39.7}, "polarisation_uC_per_cm2": {"r²SCAN+rVV10": 48.0, "r²SCAN": 45.8, "PBEsol": 48.3, "LDA": 50.5}, "steepest_slope_as_a_field_there_and_back_MV_per_cm": {"r²SCAN+rVV10": [18.1, 10.4], "r²SCAN": [16.4, 10.1], "PBEsol": [17.0, 10.7], "LDA": [20.4, 11.3]}, "reversed_state's_energy_meV_per_formula_unit": {"r²SCAN+rVV10": 26.4, "r²SCAN": 22.4, "PBEsol": 21.8, "LDA": 25.3}, "r²SCAN+rVV10": {"tetragonal_minimum": "a distorted one, in which only 38% of the Hf and Zr that could have eight bonds keep them", "anions'_mean_travel_against_the_cations_A": 0.521, "effective_charge_of_an_anion_over_that_travel_e": -1.96, "images": {"charge_switched_uC_per_cm2": [0.0, 5.2, 11.4, 22.0, 31.7, 43.6, 52.8, 60.3, 69.6, 78.9, 85.5, 90.9, 96.0], "energy_meV_per_formula_unit": [0.0, 16.7, 28.7, 34.2, 32.4, 20.7, 9.6, 19.2, 39.3, 49.1, 43.9, 32.3, 26.4], "largest_force_left_eV_per_A": 0.04}}, "top": {"r²SCAN+rVV10": {"a_b_c_A": [5.242, 5.083, 5.091], "volume_per_cation_site_A3": 33.91, "by_element": {"La": {"coordination": 6.6, "bond_A": 2.383, "bader_charge_e": 2.14}, "Hf": {"coordination": 6.2, "bond_A": 2.115, "bader_charge_e": 2.73}, "Zr": {"coordination": 6.4, "bond_A": 2.139, "bader_charge_e": 2.69}, "Ga": {"coordination": 4.4, "bond_A": 1.942, "bader_charge_e": 2.0}, "O": {"coordination": 3.2, "bond_A": 2.126, "bader_charge_e": -1.36}}, "mean_anion_shifts_from_fluorite_A": {"tetragonal_along_a": 0.311, "polar_along_c": -0.144, "antipolar_along_c": -0.13}}, "gap_eV": {"r²SCAN+rVV10": 4.26, "HSE06": 5.36}}}, "with the layers changing roles": {"motion": "The spacer layers turn polar as the polar ones turn into spacers. Halfway is the Pbcn structure, or the tetragonal one where the antipolar shift vanishes.", "barrier_meV_per_formula_unit": {"r²SCAN+rVV10": 90.0, "r²SCAN": 60.4, "PBEsol": 87.5, "HSE06": 47.0}, "HSE06_along_the_band": {"about": "The r²SCAN+rVV10 top is image 7, where the start is 0. HSE06 was run on each inner image whose r²SCAN+rVV10 energy over the start is positive and exceeds 80% of HSE06's at that top, and its highest counts as its top. Its own path wasn't relaxed.", "energy_by_image_meV_per_formula_unit": {"2": 18.5, "3": 37.3, "4": 47.0, "5": 46.6, "6": 42.3, "7": 37.4, "8": 44.6, "9": 45.8, "10": 35.1, "11": 17.4}}, "another_way": "In r²SCAN+rVV10 this band keeps an antipolar shift halfway, as the Pbcn structure does. A second band to the same state, begun by the tetragonal structure, has a barrier of 48.0 meV per formula unit. So this route's other values aren't for the lowest way to that state.", "polarisation_uC_per_cm2": {"r²SCAN+rVV10": 47.8, "r²SCAN": 45.6, "PBEsol": 48.1, "LDA": 50.4}, "steepest_slope_as_a_field_there_and_back_MV_per_cm": {"r²SCAN+rVV10": [12.2, 13.2], "r²SCAN": [9.7, 10.3], "PBEsol": [12.3, 12.9]}, "reversed_state's_energy_meV_per_formula_unit": {"r²SCAN+rVV10": 18.3, "r²SCAN": 14.6, "PBEsol": 16.4, "LDA": 20.3}, "no_field": "In LDA the band takes another way, or is too irregular for one.", "antipolar_shift_near_halfway_A": {"r²SCAN+rVV10": 0.34, "r²SCAN": 0.35, "PBEsol": 0.31, "LDA": 0.02}, "r²SCAN+rVV10": {"anions'_mean_travel_against_the_cations_A": 0.52, "effective_charge_of_an_anion_over_that_travel_e": -1.96, "images": {"charge_switched_uC_per_cm2": [0.0, 7.4, 15.5, 26.9, 35.9, 42.2, 49.4, 54.0, 59.2, 66.9, 76.2, 86.4, 95.7], "energy_meV_per_formula_unit": [0.0, 10.8, 30.4, 58.9, 78.8, 86.6, 89.3, 90.1, 88.5, 79.4, 57.9, 30.6, 18.3], "largest_force_left_eV_per_A": 0.03}}, "top": {"r²SCAN+rVV10": {"a_b_c_A": [5.584, 4.999, 5.171], "volume_per_cation_site_A3": 36.09, "by_element": {"La": {"coordination": 5.7, "bond_A": 2.38, "bader_charge_e": 2.14}, "Hf": {"coordination": 5.7, "bond_A": 2.076, "bader_charge_e": 2.73}, "Zr": {"coordination": 5.6, "bond_A": 2.094, "bader_charge_e": 2.69}, "Ga": {"coordination": 5.8, "bond_A": 2.016, "bader_charge_e": 2.04}, "O": {"coordination": 2.9, "bond_A": 2.086, "bader_charge_e": -1.36}}, "mean_anion_shifts_from_fluorite_A": {"tetragonal_along_a": 0.513, "polar_along_c": -0.014, "antipolar_along_c": 0.34}}, "gap_eV": {"r²SCAN+rVV10": 3.94, "HSE06": 5.0}}}, "across the cation planes": {"motion": "The threefold oxygens go on through a plane of cations, by the Pbcm structure. That moves charge the opposite way to the other two routes.", "barrier_meV_per_formula_unit": {"r²SCAN+rVV10": 138.4, "r²SCAN": 149.2, "PBEsol": 139.5, "LDA": 137.1, "HSE06": 164.5}, "polarisation_uC_per_cm2": {"r²SCAN+rVV10": 66.8, "r²SCAN": 68.4, "PBEsol": 67.0, "LDA": 66.7}, "steepest_slope_as_a_field_there_and_back_MV_per_cm": {"r²SCAN+rVV10": [15.7, 15.5], "r²SCAN": [16.6, 16.0], "PBEsol": [16.1, 15.7], "LDA": [16.4, 16.4]}, "reversed_state's_energy_meV_per_formula_unit": {"r²SCAN+rVV10": 1.6, "r²SCAN": 0.0, "PBEsol": 0.2, "LDA": 1.4}, "r²SCAN+rVV10": {"anions'_mean_travel_against_the_cations_A": 0.699, "effective_charge_of_an_anion_over_that_travel_e": -2.03, "images": {"charge_switched_uC_per_cm2": [0.0, 8.1, 19.6, 33.6, 49.8, 66.9, 85.9, 102.1, 115.0, 125.7, 133.6], "energy_meV_per_formula_unit": [0.0, 9.1, 41.6, 85.9, 123.3, 138.4, 120.2, 81.0, 40.1, 10.3, 1.6], "largest_force_left_eV_per_A": 0.06}}, "top": {"r²SCAN+rVV10": {"a_b_c_A": [5.278, 4.991, 4.997], "volume_per_cation_site_A3": 32.91, "by_element": {"La": {"coordination": 6.4, "bond_A": 2.439, "bader_charge_e": 2.13}, "Hf": {"coordination": 6.2, "bond_A": 2.115, "bader_charge_e": 2.71}, "Zr": {"coordination": 6.1, "bond_A": 2.125, "bader_charge_e": 2.67}, "Ga": {"coordination": 4.7, "bond_A": 1.965, "bader_charge_e": 1.99}, "O": {"coordination": 3.0, "bond_A": 2.106, "bader_charge_e": -1.35}}, "mean_anion_shifts_from_fluorite_A": {"tetragonal_along_a": 0.338, "polar_along_c": 0.614, "antipolar_along_c": 0.628}}, "gap_eV": {"r²SCAN+rVV10": 4.08, "HSE06": 5.12}}}}, "easiest_uniform_route": {"r²SCAN+rVV10": "with the layers changing roles or by the tetragonal structure (within 2 meV)", "note": "r²SCAN+rVV10 counts the second band with the layers changing roles. The other methods have only the first bands."}, "lowest_free_path_found": {"search": "PET-MAD relaxed 14 paths, towards 3 reversed states. The one that was kept, by its r²SCAN+rVV10 top, began as the route by the tetragonal structure, taken as a moving front. It has 3 high summits in PET-MAD, of which r²SCAN+rVV10 refined 1. No path began from the second, lower band with the layers changing roles, which might have led to a lower one.", "barrier_meV_per_formula_unit": {"r²SCAN+rVV10": 32.5, "HSE06": 21.6}, "r²SCAN+rVV10": {"barrier_eV_per_cell": 1.04, "barrier_over_the_lowest_uniform_one": 0.68, "rows_of_oxygen_at_the_top": {"under a fifth of the way": 0, "on their way": 2, "over four fifths of the way": 6}}, "top": {"r²SCAN+rVV10": {"a_b_c_A": [5.249, 5.076, 5.096], "volume_per_cation_site_A3": 33.95, "by_element": {"La": {"coordination": 7.2, "bond_A": 2.414, "bader_charge_e": 2.14}, "Hf": {"coordination": 6.5, "bond_A": 2.122, "bader_charge_e": 2.73}, "Zr": {"coordination": 6.5, "bond_A": 2.139, "bader_charge_e": 2.69}, "Ga": {"coordination": 5.2, "bond_A": 1.992, "bader_charge_e": 2.01}, "O": {"coordination": 3.3, "bond_A": 2.129, "bader_charge_e": -1.35}}, "mean_anion_shifts_from_fluorite_A": {"tetragonal_along_a": 0.351, "polar_along_c": -0.199, "antipolar_along_c": -0.193}}, "gap_eV": {"r²SCAN+rVV10": 4.27, "HSE06": 5.39}}}, "changes": {"from": "Hf0.5Zr0.5O2, stress-free", "the barrier to uniform reversal by the tetragonal structure, in meV per formula unit": {"r²SCAN+rVV10": -13.1, "r²SCAN": -17.3, "PBEsol": -15.0, "HSE06": -19.7, "methods_agree_on_the_sign": "yes"}, "the barrier to uniform reversal with the layers changing roles, in meV per formula unit": {"r²SCAN+rVV10": -8.3, "r²SCAN": -9.7, "PBEsol": -9.8, "HSE06": -7.3, "methods_agree_on_the_sign": "yes among these, but there is no value in LDA"}, "the barrier to uniform reversal across the cation planes, in meV per formula unit": {"r²SCAN+rVV10": -9.8, "r²SCAN": -12.6, "PBEsol": -12.9, "LDA": -11.2, "HSE06": -17.0, "methods_agree_on_the_sign": "yes"}, "the barrier on the lowest free path found, in meV per formula unit": {"methods_agree_on_the_sign": "yes among these, but there is no value in r²SCAN, PBEsol and LDA", "note": "The two paths lead to different reversed states, by different routes, which the methods can rank differently."}, "the polarisation that reverses by the tetragonal structure, in μC/cm²": {"r²SCAN+rVV10": -5.8, "r²SCAN": -6.2, "PBEsol": -6.2, "LDA": -6.2, "methods_agree_on_the_sign": "yes"}, "the polarisation that reverses across the cation planes, in μC/cm²": {"r²SCAN+rVV10": -0.5, "r²SCAN": -0.1, "PBEsol": 0.0, "LDA": 0.0, "methods_agree_on_the_sign": "too close to tell"}}, "r²SCAN+rVV10_structure_at_the_top_by_the_tetragonal_structure": {"cell_A": [[10.483, 0.0, 0.0], [0.0, 10.167, 0.0], [0.0, 0.0, 10.182]], "fractional_positions": {"La": "0.9949 0.9984 0.0171", "Hf": "0.0032 0.0102 0.5298; 0.0061 0.2627 0.7728; 0.9859 0.5037 0.5255; 0.0082 0.7432 0.2891; 0.2434 0.2581 0.5141; 0.2421 0.7451 0.5221; 0.5109 0.2398 0.2829; 0.5106 0.2529 0.7830; 0.4921 0.5111 0.0322; 0.4829 0.5051 0.5230; 0.5075 0.7400 0.2822; 0.7430 0.0199 0.7686; 0.7358 0.2434 0.0353; 0.7488 0.2422 0.5203; 0.7365 0.7466 0.0359", "Zr": "0.0097 0.2495 0.2684; 0.9857 0.5152 0.0342; 0.0245 0.7336 0.7702; 0.2568 0.0069 0.2741; 0.2612 0.0147 0.7762; 0.2403 0.2568 0.0237; 0.2698 0.5125 0.7832; 0.2376 0.7370 0.0409; 0.4883 0.0074 0.0323; 0.4825 0.0058 0.5303; 0.5147 0.7532 0.7771; 0.7558 0.0008 0.2819; 0.7541 0.5045 0.2809; 0.7441 0.4973 0.7617; 0.7589 0.7629 0.5384", "Ga": "0.2623 0.4982 0.2714", "O": "0.1466 0.1207 0.1444; 0.1051 0.1179 0.3889; 0.1547 0.1097 0.6288; 0.1123 0.1286 0.8755; 0.0702 0.3487 0.1002; 0.1702 0.3637 0.3560; 0.0793 0.3485 0.6061; 0.1716 0.3604 0.8574; 0.1420 0.6010 0.1704; 0.0949 0.6301 0.4231; 0.1473 0.6143 0.6586; 0.1224 0.6125 0.9108; 0.0902 0.8378 0.1362; 0.1662 0.8621 0.3748; 0.0910 0.8523 0.6176; 0.1544 0.8647 0.8749; 0.3918 0.1444 0.1530; 0.3570 0.1288 0.4024; 0.3972 0.1452 0.6523; 0.3589 0.1456 0.9013; 0.3266 0.4127 0.1152; 0.4161 0.3780 0.3817; 0.3293 0.4028 0.6184; 0.4230 0.4047 0.8727; 0.3959 0.6510 0.1419; 0.3452 0.6222 0.3896; 0.3994 0.6467 0.6418; 0.3676 0.6502 0.8963; 0.3271 0.9055 0.1121; 0.4135 0.8853 0.3772; 0.3380 0.8947 0.6242; 0.4262 0.9077 0.8650; 0.6379 0.1104 0.1548; 0.6089 0.1087 0.4055; 0.6422 0.1411 0.6533; 0.6037 0.1214 0.9033; 0.5767 0.3549 0.1283; 0.6687 0.3482 0.3753; 0.5893 0.3878 0.6444; 0.6699 0.3587 0.8813; 0.6383 0.6111 0.1485; 0.5981 0.6009 0.3920; 0.6478 0.6382 0.6467; 0.6163 0.6209 0.8984; 0.5790 0.8564 0.1313; 0.6648 0.8495 0.3829; 0.6049 0.8887 0.6419; 0.6851 0.8726 0.8890; 0.8783 0.1465 0.1555; 0.8598 0.1277 0.4037; 0.8971 0.1347 0.6477; 0.8498 0.1437 0.8899; 0.8248 0.4032 0.1139; 0.9159 0.3936 0.3691; 0.8347 0.3875 0.6201; 0.9196 0.4217 0.8605; 0.8876 0.6344 0.1672; 0.8470 0.6279 0.4149; 0.8953 0.6259 0.6602; 0.8863 0.6917 0.9177; 0.8306 0.8859 0.1377; 0.9099 0.8826 0.3968; 0.8580 0.8873 0.6669"}}, "notes_on_the_results": {"doubts": ["In LDA the band with the layers changing roles settled on another way than in r²SCAN+rVV10, so its top (44.5 meV per formula unit) isn't counted as this route's barrier.", "In r²SCAN+rVV10 and PBEsol the band with the layers changing roles turns sharply at its highest image, which thus wasn't climbing when the band ended. So that barrier is only that image's height, and may be no saddle's.", "On the free path HSE06 has only a point at the r²SCAN+rVV10 top, and is much lower there. Its own top may lie elsewhere on that path and be higher.", "r²SCAN+rVV10 found no saddle near the free path's top, which was only relaxed across PET-MAD's path, and wasn't relaxed in other functionals.", "The free path's top lies at 0.96 eV a cell in PET-MAD and 1.04 in r²SCAN+rVV10, where an atom has moved 0.86 Å from the path. So the search is a poor guide here, and it wasn't tested that this saddle still joins the two states."]}, "run_times": ["tighter r²SCAN+rVV10 relaxations of the phases in our DFT code, 13 runs (95 atoms): 66 to 274 s each on 8 vCPUs (AMD EPYC, Intel Xeon).", "one route's r²SCAN+rVV10 relaxations and elastic bands in our DFT code, with starts and steps from PET-MAD, 5 runs (95 atoms): 762 to 2,500 s each on 8 vCPUs (AMD EPYC, Intel Xeon).", "a search for paths with PET-MAD, and its r²SCAN+rVV10 saddles in our DFT code, 2 runs (95 atoms): 1,104 to 1,381 s each on 16 vCPUs (Intel Xeon).", "r²SCAN+rVV10 single points in our DFT code, with a search for lower electronic states and Bader charges (95 atoms): 1,476 s on 8 vCPUs (AMD EPYC).", "the phases, bands and saddle relaxed again in r²SCAN, in our DFT code, with steps from PET-MAD (95 atoms): 2,506 s on 8 vCPUs (Intel Xeon).", "tighter r²SCAN relaxations of the phases in our DFT code (95 atoms): 422 s on 8 vCPUs (Intel Xeon).", "r²SCAN single points in our DFT code, with a search for lower electronic states (95 atoms): 786 s on 8 vCPUs (Intel Xeon).", "the phases, bands and saddle relaxed again in PBEsol, in our DFT code, with steps from PET-MAD (95 atoms): 1,263 s on 8 vCPUs (AMD EPYC).", "tighter PBEsol relaxations of the phases in our DFT code (95 atoms): 188 s on 8 vCPUs (AMD EPYC).", "PBEsol single points in our DFT code, with a search for lower electronic states (95 atoms): 172 s on 8 vCPUs (AMD EPYC).", "the phases, bands and saddle relaxed again in LDA, in our DFT code, with steps from PET-MAD (95 atoms): 2,915 s on 8 vCPUs (Intel Xeon).", "tighter LDA relaxations of the phases in our DFT code (95 atoms): 242 s on 8 vCPUs (Intel Xeon).", "LDA single points in our DFT code, with a search for lower electronic states (95 atoms): 234 s on 8 vCPUs (Intel Xeon).", "HSE06 single points in our DFT code, with a search for lower electronic states (95 atoms): 2,350 s on 16 vCPUs (AMD EPYC).", "r²SCAN+rVV10 single points in our DFT code, with a search for lower electronic states and Berry phases (95 atoms): 3,147 s on 8 vCPUs (AMD EPYC).", "r²SCAN single points in our DFT code, with a search for lower electronic states and Berry phases (95 atoms): 2,574 s on 8 vCPUs (Intel Xeon).", "PBEsol single points in our DFT code, with a search for lower electronic states and Berry phases (95 atoms): 1,089 s on 8 vCPUs (Intel Xeon).", "LDA single points in our DFT code, with a search for lower electronic states and Berry phases (95 atoms): 1,297 s on 8 vCPUs (Intel Xeon).", "r²SCAN+rVV10 single points in our DFT code, with a search for lower electronic states, 3 runs (95 atoms): 234 to 513 s each on 8 vCPUs (AMD EPYC, Intel Xeon).", "HSE06 single points in our DFT code, with a search for lower electronic states, 2 runs (95 atoms): 14 to 117 s each on one H100."]}